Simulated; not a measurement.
{"formula": "BaYBr5", "space_group": "C2/c", "property": "band gap", "method": {"name": "HSE06, without phonons or spin–orbit coupling, but for the values that name the coupling", "program": "dft"}, "notes": ["HSE06's band edges were sought on its k-mesh, at points where the ground state's bands lie at or near their edges, and where its own levels pointed to a narrower gap. So a place that symmetry doesn't fix is usually taken from those bands, and is only rough.", "Coordinates of k are in the reciprocal axes of the conventional cell."], "caution": "The crystal's structure or ground state is in some doubt; see the notes after the results.", "values": {"band_gap_eV": 4.59, "gap_type": "indirect", "valence_top_at": "near k = (0.12, 0, 0.3)", "conduction_bottom_at": "zone-boundary point k = (0.5, 0.5, 0)", "least_direct_gap_eV": 4.63, "least_direct_gap_at": "zone-boundary point k = (0.5, 0.5, 0)", "band_gap_with_spin_orbit_eV": 4.55}, "structure": {"cell": {"a": 11.865, "b": 7.919, "c": 11.216, "beta": 112.33}, "sites": [["Ba", "4e", 0, 0.4811, 0.25], ["Y", "4a", 0, 0, 0], ["Br", "4e", 0, 0.0604, 0.25], ["Br", "8f", 0.1066, 0.317, 1.0218], ["Br", "8f", 0.2177, 0.1556, 0.6309]], "relaxed_in": "r²SCAN+rVV10", "starting_structure": "a calculated one from the Materials Project"}, "ground_state": {"method": "r²SCAN+rVV10", "program": "dft", "energy_above_hull_meV_per_atom": 85, "band_gap_eV": 3.85, "magnetic_order": "none"}, "notes_on_the_results": {"notes": ["The gap with spin–orbit coupling is HSE06's, less the 0.04 eV that the coupling takes from the gap in r²SCAN on this structure.", "The remaining notes are on the crystal's structure and ground state.", "The crystal's relaxation moved far from the starting structure.", "Another structure of this formula, one from the Materials Project in space group C2/c too but with its atoms arranged differently, lies 71 meV per atom below the crystal."], "on_the_method": {"known_error": "In our tests on ten ionic halides to which it gave 4 to 6 eV, HSE06 was 1.1 to 2.6 eV narrower than the measured band gap."}}, "run_times": {"this_property": ["HSE06 single point with band energies (14 atoms, 15 k-points, bands at 6 k-points): 32 s on 16 vCPUs (Intel Xeon).", "r²SCAN single point (14 atoms, 24 k-points): 20 s on 4 vCPUs (Intel Xeon).", "r²SCAN single point (14 atoms, 96 k-points): 11 s on 16 vCPUs (Intel Xeon).", "r²SCAN single point with band energies, 2 runs (14 atoms, 24 k-points): 11 s (bands at 58 k-points) and 16 s (bands at 53 k-points) on 16 vCPUs (Intel Xeon).", "r²SCAN single point with band energies (14 atoms, 24 k-points, bands at 15 k-points): 30 s on 4 vCPUs (Intel Xeon).", "r²SCAN+SOC single point with band energies (14 atoms, 24 k-points, with a search for the band edges over many further k-points): 27 s on 16 vCPUs (Intel Xeon).", "Together these used 29 vCPU-minutes.", "Of these, the runs added for a study of the band edges with spin–orbit coupling (methods run: r²SCAN, r²SCAN+SOC) used 21 vCPU-minutes.", "A calculation may also rest on runs that weren't added for it."]}}